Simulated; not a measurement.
{"material": "amorphous SiO₂/largely crystalline HfO₂ with an oxide layer of 50% Ca and 50% Ce, at 10.9×10¹⁴ cations/cm²", "family": "thinner and thicker dipole layers between amorphous silica and largely crystalline hafnia", "design": {"dopant": "Ca", "codopant": "Ce", "share": 50, "cations": 12}, "added_cations_1e14_per_cm2": {"Ca": 5.44, "Ce": 5.44}, "method": "Learned potentials made this structure. NEP89 quenched the two films, and PET-MAD relaxed them, and then, with every mass set to 25 u, melted the middle of the stack at 5000 K, held it at 3200 K for 4.5 ps, cooled it to 1400 K in 9 ps and then to 100 K, and relaxed it. r²SCAN at 500 eV (PAW, Γ point, dipole correction) then relaxed it for up to 12 steps, towards 0.12 eV/Å. Atoms tagged 0 stayed where the potentials put them, and those tagged 2 moved as one body. The undoped stacks' and crystalline oxides' values were calculated beforehand in the DFT code, with the same PAW files. A threshold shift is the vacuum step of a blank, which is the same stack with a layer of HfO₂, less this stack's. The blank's layer has as many cations as this one. What HSE06 adds to the blank is taken from a blank with eight. No cell was tested for whether bonds still join the silica to the hafnia.", "check_against_measurements": "At this dose the method failed its check. With La, Al and Y, mean shifts from the blank were 0.37 V off, where predicting no shift gives 0.29, though the three came out in the measured order. From the stack with no layer, which wasn't the check's zero, they were 0.20 V off. The measured values were interpolated or scaled from other doses, and the other elements and quantities are unchecked at this one. No measured shift was compared for Ca. No measured shift was compared for Ce.", "limits": "There is no silicon channel, gate metal or fixed charge, and the layer was put at the interface by hand. The potentials have no explicit long-range electrostatics. PET-MAD's energies favour large dipoles more than r²SCAN's do, so it probably exaggerates differences between layers. The slab's free faces can set its gap. The melt's height is fixed by an assumed volume for each oxide, which the added thickness mostly repeats.", "note": "This is one small glass. Its step scatters from glass to glass by 0.6 to 1.2 V, depending on the layer, so only the mean of many is a prediction. A state's shares are as the DFT code divides it among the atoms, and another division would give other shares.", "zero_of_the_shifts": "The blank only adds HfO₂ to HfO₂, which should shift nothing, yet its vacuum step lies 0.41 ± 0.05 V from that of the stack with no layer, for an unknown cause. So the zero of these shifts is unsure by about that much, and those from the blank were mostly more negative than the measured ones.", "threshold_shift_of_all_cells_V": {"mean": -0.842, "standard_error": 0.06, "cells": 122, "mean_from_the_stack_with_no_layer": -0.416}, "r2SCAN": {"vacuum_step_hafnia_less_silica_eV": -0.456, "slab_gap_eV": 0.904, "highest_filled_state_shares": {"Si": 0.0, "O": 0.95, "Hf": 0.04, "Ce": 0.01, "Ca": 0.0}, "lowest_empty_state_shares": {"Si": 0.0, "O": 0.04, "Hf": 0.0, "Ce": 0.96, "Ca": 0.0}, "threshold_shift_V": -1.232, "largest_force_left_eV_per_angstrom": 0.093, "dopants": {"Ca": {"effective_coordination_number": 5.13, "oxygen_bond_angstrom": 2.371, "share_of_its_oxygens_on_Si": 0.33, "share_of_its_oxygens_on_Hf": 0.54}, "Ce": {"effective_coordination_number": 5.44, "oxygen_bond_angstrom": 2.233, "share_of_its_oxygens_on_Si": 0.32, "share_of_its_oxygens_on_Hf": 0.57}}, "Si_O_Si_bridges": 42, "oxygens_on_one_Si": 12, "O_O_bonds": 0}, "structure_from_the_learned_potentials": {"cell_angstrom": [10.5, 10.5, 30.0], "elements": "Si O Si O O O O O O Si O O O O Si Si O Si O Si O O O O Si O Si Si O O Si O O Si Si Si O O O Si O Si O O O Si Si Si Si O O O O O O O O O O O Si Si O O Si O O Si O O O O Hf O O O O O O O O O O O Hf Hf Hf O Hf O O O O O Hf Hf O O Hf O Hf O O O Hf O O O O Hf Hf O O Hf O O O O Hf Hf O O Hf Hf O O Hf O O Hf O O O Hf Hf O O O Hf O Hf O Hf O O Ce O O Ca O Ce O O Ce Ca O Ce Ce O O O O O O Ca O Ca Ca O Ce O Ca O O", "tags": "111010101100101011100001100001100000100110101101111001101110001000011100111121222112111212221112212122221211222122212111211211122111122112212222111111111111111111111111111111", "positions_angstrom": [[4.271, 9.731, 11.443], [0.138, 0.643, 10.143], [3.95, 9.872, 15.947], [9.895, 1.526, 6.03], [5.845, 2.807, 12.391], [2.95, 8.216, 5.308], [3.061, 9.356, 12.425], [3.954, 6.67, 8.732], [8.307, 2.43, 13.257], [9.809, 2.512, 13.932], [7.539, 0.433, 5.261], [5.524, 9.154, 5.232], [1.181, 7.177, 11.681], [8.316, 4.594, 7.673], [6.942, 8.751, 10.672], [4.426, 3.384, 8.555], [3.047, 8.666, 15.273], [7.234, 4.49, 8.83], [1.747, 2.553, 10.333], [0.412, 2.685, 6.572], [1.203, 8.597, 7.219], [1.874, 0.763, 8.197], [1.94, 2.366, 6.156], [7.364, 5.815, 9.811], [8.252, 4.948, 10.88], [10.326, 4.081, 6.008], [7.068, 9.426, 5.703], [8.041, 10.284, 8.302], [0.317, 2.795, 8.201], [6.029, 8.04, 9.496], [1.731, 3.095, 11.852], [9.375, 7.399, 7.253], [2.1, 6.208, 6.802], [9.219, 7.242, 5.636], [4.06, 9.236, 5.962], [2.875, 1.327, 7.007], [0.543, 2.522, 12.8], [3.12, 4.274, 8.227], [8.546, 5.795, 5.31], [7.074, 3.495, 13.174], [8.348, 7.332, 14.956], [1.636, 7.568, 6.029], [8.069, 7.994, 11.524], [5.764, 4.244, 8.202], [7.936, 3.554, 10.033], [4.53, 2.381, 11.571], [8.265, 1.59, 6.138], [4.536, 8.171, 8.922], [0.89, 5.821, 10.863], [4.554, 3.131, 10.142], [7.608, 10.025, 9.838], [0.289, 7.352, 5.103], [3.415, 0.221, 5.963], [9.788, 5.476, 11.014], [3.694, 9.062, 10.023], [9.588, 9.929, 7.966], [5.839, 3.47, 19.093], [4.438, 0.819, 11.243], [10.07, 1.327, 14.97], [7.849, 1.303, 7.717], [10.303, 8.498, 8.016], [2.657, 5.803, 8.276], [1.448, 5.833, 9.36], [7.112, 9.356, 7.335], [8.732, 4.411, 6.129], [4.313, 8.902, 7.513], [8.168, 8.371, 5.101], [0.937, 1.676, 9.217], [4.218, 9.226, 17.448], [0.096, 8.216, 9.568], [4.19, 2.051, 7.653], [7.878, 3.098, 5.636], [4.313, 4.846, 19.518], [6.579, 4.087, 14.594], [0.744, 5.953, 21.194], [9.592, 3.347, 19.083], [0.792, 4.218, 24.898], [6.191, 8.786, 19.153], [4.294, 4.218, 24.898], [0.793, 9.467, 24.898], [9.545, 1.809, 22.889], [9.495, 8.744, 19.199], [9.414, 6.042, 19.096], [7.794, 9.466, 24.898], [4.403, 9.846, 19.485], [4.91, 4.87, 15.902], [6.146, 7.394, 20.808], [4.295, 9.467, 24.898], [2.582, 2.071, 20.769], [6.044, 9.784, 23.078], [6.042, 1.811, 22.889], [9.545, 9.784, 23.078], [7.834, 8.483, 21.036], [0.596, 6.713, 14.309], [2.804, 2.162, 17.377], [2.543, 8.316, 24.469], [4.29, 7.026, 24.836], [5.432, 10.26, 15.489], [9.545, 3.067, 24.471], [4.416, 2.984, 16.505], [4.294, 5.652, 23.368], [7.796, 4.217, 24.899], [7.796, 7.025, 24.839], [4.295, 1.777, 24.845], [7.881, 9.986, 19.412], [2.544, 4.536, 23.08], [4.255, 0.656, 21.186], [0.745, 8.463, 20.963], [9.545, 4.531, 23.076], [6.044, 3.066, 24.472], [9.545, 8.316, 24.469], [7.805, 0.682, 21.108], [0.794, 7.025, 24.842], [4.296, 0.405, 23.373], [2.538, 7.062, 22.884], [5.992, 6.06, 19.324], [0.795, 1.776, 24.844], [4.383, 8.466, 20.989], [9.506, 7.307, 20.75], [0.741, 9.802, 19.393], [2.546, 1.814, 22.89], [2.634, 0.851, 19.012], [9.621, 2.073, 20.756], [2.544, 3.068, 24.473], [0.882, 0.649, 21.168], [5.838, 0.85, 19.133], [2.526, 7.394, 20.894], [6.045, 4.534, 23.08], [6.045, 7.06, 22.886], [5.961, 2.106, 20.738], [7.813, 5.945, 21.236], [4.268, 3.239, 21.038], [7.808, 10.499, 17.424], [7.795, 0.402, 23.371], [0.794, 5.654, 23.368], [7.769, 3.144, 20.886], [9.737, 0.779, 19.19], [7.794, 1.775, 24.84], [0.796, 0.404, 23.372], [0.99, 5.943, 17.158], [7.796, 5.651, 23.369], [9.547, 7.059, 22.886], [6.044, 8.317, 24.468], [2.545, 9.788, 23.081], [7.91, 3.577, 17.018], [1.033, 9.413, 11.085], [7.685, 4.836, 12.393], [3.208, 2.774, 12.454], [9.556, 1.891, 17.171], [4.034, 5.572, 17.51], [2.414, 7.49, 17.337], [0.119, 9.316, 12.999], [9.812, 3.988, 14.651], [7.704, 4.631, 19.286], [0.957, 10.032, 15.145], [4.248, 5.944, 21.256], [9.533, 7.388, 13.164], [8.313, 5.299, 15.832], [3.512, 5.534, 14.737], [0.871, 3.182, 20.882], [5.763, 9.183, 11.749], [2.774, 3.446, 19.047], [1.644, 4.713, 11.794], [2.582, 8.757, 19.336], [2.708, 7.272, 13.506], [1.15, 2.992, 16.9], [6.729, 8.633, 16.55], [1.388, 4.735, 15.282], [2.551, 6.156, 19.336], [0.792, 4.729, 19.15], [1.012, 9.215, 17.365], [6.293, 1.618, 16.925], [2.891, 0.625, 16.02], [6.479, 6.119, 16.428]]}, "structure_after_r2SCAN": {"cell_angstrom": [10.5, 10.5, 30.0], "elements": "Si O Si O O O O O O Si O O O O Si Si O Si O Si O O O O Si O Si Si O O Si O O Si Si Si O O O Si O Si O O O Si Si Si Si O O O O O O O O O O O Si Si O O Si O O Si O O O O Hf O O O O O O O O O O O Hf Hf Hf O Hf O O O O O Hf Hf O O Hf O Hf O O O Hf O O O O Hf Hf O O Hf O O O O Hf Hf O O Hf Hf O O Hf O O Hf O O O Hf Hf O O O Hf O Hf O Hf O O Ce O O Ca O Ce O O Ce Ca O Ce Ce O O O O O O Ca O Ca Ca O Ce O Ca O O", "tags": "111010101100101011100001100001100000100110101101111001101110001000011100111121222112111212221112212122221211222122212111211211122111122112212222111111111111111111111111111111", "positions_angstrom": [[4.255, 9.738, 11.426], [0.115, 0.642, 10.123], [3.887, 9.869, 15.907], [9.895, 1.526, 6.03], [5.829, 2.757, 12.36], [2.95, 8.216, 5.308], [3.048, 9.365, 12.409], [3.954, 6.67, 8.732], [8.285, 2.407, 13.204], [9.773, 2.522, 13.9], [7.539, 0.433, 5.261], [5.524, 9.154, 5.232], [1.158, 7.186, 11.671], [8.316, 4.594, 7.673], [6.933, 8.767, 10.668], [4.426, 3.384, 8.555], [3.0, 8.653, 15.232], [7.234, 4.485, 8.828], [1.746, 2.527, 10.333], [0.412, 2.685, 6.572], [1.203, 8.597, 7.219], [1.874, 0.763, 8.197], [1.94, 2.366, 6.156], [7.345, 5.811, 9.806], [8.231, 4.945, 10.876], [10.326, 4.081, 6.008], [7.068, 9.426, 5.703], [8.041, 10.284, 8.302], [0.317, 2.795, 8.201], [6.026, 8.045, 9.496], [1.714, 3.1, 11.841], [9.375, 7.399, 7.253], [2.1, 6.208, 6.802], [9.219, 7.242, 5.636], [4.06, 9.236, 5.962], [2.875, 1.327, 7.007], [0.52, 2.542, 12.781], [3.12, 4.274, 8.227], [8.546, 5.795, 5.31], [7.044, 3.461, 13.147], [8.329, 7.315, 14.894], [1.636, 7.568, 6.029], [8.046, 7.98, 11.502], [5.764, 4.244, 8.202], [7.939, 3.55, 10.024], [4.5, 2.373, 11.552], [8.265, 1.59, 6.138], [4.537, 8.167, 8.918], [0.865, 5.834, 10.848], [4.54, 3.15, 10.142], [7.599, 10.037, 9.835], [0.289, 7.352, 5.103], [3.415, 0.221, 5.963], [9.763, 5.486, 11.015], [3.686, 9.042, 10.019], [9.588, 9.929, 7.966], [5.811, 3.411, 19.052], [4.368, 0.822, 11.18], [10.033, 1.34, 14.941], [7.849, 1.303, 7.717], [10.303, 8.498, 8.016], [2.657, 5.803, 8.276], [1.439, 5.85, 9.351], [7.112, 9.356, 7.335], [8.732, 4.411, 6.129], [4.313, 8.902, 7.513], [8.168, 8.371, 5.101], [0.931, 1.674, 9.21], [4.165, 9.218, 17.4], [0.083, 8.212, 9.565], [4.19, 2.051, 7.653], [7.878, 3.098, 5.636], [4.29, 4.799, 19.47], [6.525, 4.031, 14.564], [0.722, 5.904, 21.14], [9.546, 3.304, 19.047], [0.765, 4.164, 24.853], [6.152, 8.73, 19.082], [4.267, 4.165, 24.853], [0.766, 9.414, 24.853], [9.518, 1.755, 22.844], [9.458, 8.701, 19.154], [9.392, 5.995, 19.07], [7.766, 9.413, 24.852], [4.366, 9.804, 19.454], [4.825, 4.836, 15.833], [6.109, 7.343, 20.76], [4.268, 9.413, 24.853], [2.552, 2.031, 20.734], [6.017, 9.73, 23.033], [6.015, 1.757, 22.844], [9.518, 9.73, 23.032], [7.791, 8.443, 20.98], [0.598, 6.761, 14.308], [2.736, 2.148, 17.345], [2.516, 8.263, 24.424], [4.263, 6.973, 24.791], [5.363, 10.278, 15.449], [9.518, 3.014, 24.426], [4.342, 2.958, 16.454], [4.267, 5.598, 23.323], [7.769, 4.164, 24.854], [7.769, 6.972, 24.794], [4.268, 1.723, 24.8], [7.841, 9.94, 19.375], [2.516, 4.482, 23.035], [4.217, 0.609, 21.137], [0.711, 8.418, 20.919], [9.518, 4.478, 23.031], [6.017, 3.013, 24.426], [9.518, 8.262, 24.424], [7.778, 0.627, 21.064], [0.767, 6.972, 24.797], [4.268, 0.351, 23.328], [2.511, 7.009, 22.839], [5.961, 6.014, 19.263], [0.768, 1.723, 24.799], [4.356, 8.423, 20.944], [9.473, 7.266, 20.712], [0.701, 9.764, 19.365], [2.519, 1.761, 22.845], [2.596, 0.817, 18.958], [9.59, 2.028, 20.718], [2.517, 3.015, 24.428], [0.857, 0.601, 21.116], [5.814, 0.795, 19.104], [2.495, 7.345, 20.851], [6.018, 4.481, 23.035], [6.018, 7.006, 22.841], [5.929, 2.059, 20.708], [7.779, 5.905, 21.192], [4.238, 3.2, 21.0], [7.761, 10.488, 17.38], [7.768, 0.348, 23.326], [0.766, 5.6, 23.323], [7.738, 3.09, 20.878], [9.702, 0.736, 19.142], [7.767, 1.722, 24.795], [0.768, 0.35, 23.326], [0.957, 5.922, 17.122], [7.769, 5.597, 23.324], [9.52, 7.006, 22.841], [6.017, 8.263, 24.423], [2.518, 9.734, 23.036], [7.853, 3.58, 16.972], [1.025, 9.425, 11.07], [7.637, 4.818, 12.376], [3.189, 2.773, 12.445], [9.496, 1.877, 17.154], [3.989, 5.535, 17.445], [2.378, 7.464, 17.306], [0.114, 9.336, 12.955], [9.75, 4.016, 14.585], [7.681, 4.582, 19.294], [0.907, 10.018, 15.147], [4.222, 5.896, 21.201], [9.526, 7.402, 13.163], [8.217, 5.285, 15.802], [3.43, 5.506, 14.681], [0.841, 3.135, 20.834], [5.754, 9.223, 11.734], [2.746, 3.41, 19.001], [1.625, 4.715, 11.76], [2.544, 8.719, 19.295], [2.688, 7.27, 13.479], [1.091, 2.984, 16.864], [6.646, 8.655, 16.523], [1.316, 4.734, 15.263], [2.527, 6.122, 19.281], [0.762, 4.693, 19.113], [0.974, 9.178, 17.317], [6.226, 1.618, 16.931], [2.816, 0.61, 15.976], [6.378, 6.132, 16.279]]}, "run_times": ["melt and quench of 2 cells with the learned potential PET-MAD, 64 runs (174 atoms): 2,897 to 6,172 s each on 4 vCPUs (AMD EPYC, Intel Xeon).", "r²SCAN relaxation, 128 runs (174 atoms): 492 to 6,508 s each on 16 vCPUs (AMD EPYC, Intel Xeon).", "HSE06 single point, 3 runs (174 atoms): 1,021 to 1,399 s each on 16 vCPUs (Intel Xeon)."]}